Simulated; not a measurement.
{"formula": "K2NpI2Cl4", "space_group": "C2/m", "property": "relaxed structure and formation energy", "method": {"name": "r²SCAN+rVV10", "program": "dft", "known_error": "On compounds of Pa to Cm in our tests, with or without rVV10, it missed over 50 measured formation enthalpies by 0.07 to 0.08 eV per atom and 147 volumes by 2.2% on average."}, "notes": ["A learned potential took the relaxation's first steps, and DFT finished it. No distortion of lower symmetry was looked for, except any that an order of spins or orbitals brings, so the crystal may be unstable against one.", "The values with spin–orbit coupling rest on a further run, with no atom moved and the spins started along c. All the others leave it out. With Pa to Cm we haven't tested the coupling's effect on the formation energy against measurement, and it can differ much between functionals and between programs.", "The hull is built from a list of measured and predicted phases of these elements, in the same method. Most of those were relaxed by a learned potential and then loosely by DFT, which in a few left the potential's cell as it was.", "In our tests the cohesive energies of Th to Cm missed by up to 1 eV per atom.", "The formation energy is relative to bcc K, α-Np, solid I₂ and Cl₂ molecules.", "Our list of phases has no other structure of this formula, so none was compared.", "A partly filled 5f shell has several states in r²SCAN, and a calculation can end in one that is up to 0.1 eV per atom above the lowest, with another gap and another ranking of the magnetic orders. An order of the 5f electrons can distort a crystal far more here than it really does: in our tests it strained a cubic one by 3.5%.", "The moments on neptunium are the spins alone, without the orbital moment, which opposes the spin and is usually as large or larger. The real moments on neptunium, and their order, may be quite different, or they may vanish.", "Neptunium has no stable isotope, so this crystal is radioactive.", "Its gap is called direct or indirect in the zone of the magnetic cell, which is twice as large as the crystal's primitive cell and folds its bands. r²SCAN puts the filled 5f levels of neptunium too high and the empty ones too low, so the real gap may be much wider than r²SCAN's, as it was by 1.5 to 2 eV in our tests of three dioxides.", "With spin–orbit coupling a gap in r²SCAN+rVV10 is usually too narrow, so it needn't be nearer the real one than the gap without.", "r²SCAN+rVV10 can choose the wrong magnetic order, or give one to a crystal that really has none."], "caution": "Some of these results are doubtful; see the notes after them.", "structure": {"cell": {"a": 13.232, "b": 7.333, "c": 7.783, "beta": 124.66}, "sites": [["K", "4i", 0.2453, 0, 0.7957], ["Np", "2a", 0, 0, 0], ["I", "4i", 0.2649, 0, 0.362], ["Cl", "8j", 0.0537, 0.2473, 0.8243]], "relaxed_in": "r²SCAN+rVV10", "before_relaxation": {"source": "a calculated one from the Alexandria database", "space_group": "I4/mmm", "cell": {"a": 7.583, "c": 11.785}, "sites": [["K", "4d", 0, 0.5, 0.25], ["Np", "2a", 0, 0, 0], ["I", "4e", 0, 0, 0.2587], ["Cl", "8h", 0.2408, 0.2408, 0]]}}, "values": {"formation_energy_eV_per_atom": -1.995, "energy_above_hull_meV_per_atom": 38, "cohesive_energy_eV_per_atom": 3.65, "band_gap_eV": 1.61, "gap_is_direct": false, "least_direct_gap_eV": 1.68, "density_g_per_cm3": 3.8, "volume_Å3_per_atom": 34.51, "magnetic_order": "antiferromagnetic", "kind_of_order_is_decided_in_this_method": false, "net_moment_μB_per_formula_unit": 0.0, "formation_energy_with_spin_orbit_eV_per_atom": -1.989, "band_gap_with_spin_orbit_eV": 1.48, "dimensions_of_bonding": 3, "is_polar": false, "nearest_neighbours_Å": {"Np–Cl": 2.6, "Np–I": 3.0, "K–Cl": 3.21}, "neighbours": {"K": "4 Cl (2 at 3.21 and 2 at 3.23 Å) and 3 I (1 at 3.53 and 2 at 3.84 Å) [1 more I at 4.27 Å]", "Np": "4 Cl at 2.60 Å and 2 I at 3.00 Å [NpCl₄I₂ octahedron]", "I": "1 Np at 3.00 Å and 3 K (1 at 3.53 and 2 at 3.84 Å)", "Cl": "1 Np at 2.60 Å and 2 K at 3.21 and 3.23 Å"}, "lowest_mixture_of_other_formulas": [{"formula": "K2NpCl5", "space_group": "Pnma", "share_of_atoms": 0.444, "formation_energy_eV_per_atom": -2.452, "structure_is_by_analogy": true}, {"formula": "NpCl3", "space_group": "P6_3/m", "share_of_atoms": 0.222, "formation_energy_eV_per_atom": -2.533, "structure_is_from": "the Materials Project"}, {"formula": "KI3", "space_group": "Pnma", "share_of_atoms": 0.222, "formation_energy_eV_per_atom": -0.867, "structure_is_by_analogy": true}, {"formula": "KI", "space_group": "Fm-3m", "share_of_atoms": 0.111, "formation_energy_eV_per_atom": -1.693, "structure_is_from": "the Materials Project"}], "energy_above_that_mixture_meV_per_atom": 38}, "notes_on_the_results": {"notes": ["The crystal's relaxation began in space group I4/mmm with 9 atoms in the primitive cell, and didn't keep that symmetry.", "The magnetic order is undecided, since the lowest states are too close to rank with confidence.", "The gap depends on the order: in r²SCAN+rVV10, though on other k-points, another state, with a net moment of 3.0 μB per formula unit, has a gap that is about 0.1 eV narrower."]}, "run_times": {"relaxation_and_ground_state": ["The learned potential PET-OMat, first guess at the structure, which DFT may not use (9 atoms): 9 s on 4 vCPUs (AMD EPYC).", "r²SCAN+rVV10 single point, 24 runs: from 21 s (9 atoms, 75 k-points, light settings) to 13 min (18 atoms, 16 k-points, spin-polarised, light settings) on 4 vCPUs (Intel Xeon), summing to 86 min.", "r²SCAN+rVV10 single point, 7 runs (18 atoms, spin-polarised): from 22 s (32 k-points, light settings) to 2.4 min (64 k-points) on 16 vCPUs (Intel Xeon), summing to 6.7 min.", "r²SCAN+rVV10 relaxation, 3 runs (spin-polarised): from 2.1 min (9 atoms, 75 k-points, 9 steps) to 8.7 min (18 atoms, 15 k-points, 19 steps) on 16 vCPUs (Intel Xeon), summing to 16 min.", "r²SCAN+rVV10 relaxation, 3 runs (spin-polarised): from 10 min (18 atoms, 18 k-points, 2 steps) to 36 min (18 atoms, 18 k-points, 9 steps) on 4 vCPUs (Intel Xeon), summing to 67 min.", "r²SCAN+rVV10 single point with band energies, 2 runs (18 atoms, 64 k-points, spin-polarised): 3.4 min (bands at 43 k-points) and 6.6 min (bands at 88 k-points) on 16 vCPUs (Intel Xeon).", "r²SCAN+rVV10 single point with band energies (18 atoms, 12 k-points, bands at 12 k-points, spin-polarised): 8.2 min on 4 vCPUs (Intel Xeon).", "r²SCAN+rVV10+SOC single point with band energies (18 atoms, 12 k-points, bands at 12 k-points): 26 min on 4 vCPUs (Intel Xeon).", "r²SCAN+rVV10+SOC single point with band energies (18 atoms, 12 k-points, with a search for the band edges over many further k-points): 39 min on 16 vCPUs (Intel Xeon).", "Together these used 32 vCPU-hours."]}}